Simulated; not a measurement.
{"formula": "K3InI4", "space_group": "Cmmm", "property": "electric field gradients and quadrupole couplings", "method": {"name": "r²SCAN+rVV10", "program": "dft", "known_error": "In our tests on 74 crystals, 83 quadrupole couplings of various elements lay typically 10% from the measured ones, and within 25% four times in five, though small ones can be far off."}, "notes": ["The gradients are for atoms at rest. Vzz is the tensor's principal value of largest size. A coupling is the size of eQVzz/h, for the isotope's tabulated quadrupole moment Q (Stone, IAEA, INDC(NDS)-0833, 2021). A site's number counts its element's sites in the structure's order.", "Spin–orbit coupling is left out, which can move the gradients at and beside In and I. In our tests it moved some heavy elements' by next to nothing, and Bi's in Bi₂Se₃ by over half.", "The remaining notes are on the crystal's structure and ground state.", "The gap of a halide in r²SCAN+rVV10 is typically 25 to 35% too narrow, by our tests."], "caution": "Some of these results are doubtful; see the notes after them.", "structure": {"cell": {"a": 9.897, "b": 13.978, "c": 4.935}, "sites": [["K", "2a", 0, 0, 0], ["K", "4f", 0.25, 0.25, 0.5], ["In", "2b", 0.5, 0, 0], ["I", "4h", 0.2506, 0, 0.5], ["I", "4i", 0, 0.2505, 0]], "relaxed_in": "r²SCAN+rVV10", "starting_structure": "a calculated one from the Alexandria database"}, "values": {"sites": {"K1": {"Vzz_1e21_V_per_m2": 0.042, "asymmetry": 0.75, "isotope": "39K", "quadrupole_coupling_size_MHz": 0.061, "highest_NQR_line_MHz": 0.033}, "K2": {"Vzz_1e21_V_per_m2": -0.042, "asymmetry": 0.96, "isotope": "39K", "quadrupole_coupling_size_MHz": 0.061, "highest_NQR_line_MHz": 0.035}, "In": {"Vzz_1e21_V_per_m2": -0.11, "asymmetry": 0.3, "isotope": "115In", "quadrupole_coupling_size_MHz": 2.05, "highest_NQR_line_MHz": 0.338}, "I1": {"Vzz_1e21_V_per_m2": -4.64, "asymmetry": 0.2, "Vzz_axis": "along b (towards a neighbouring K)", "isotope": "127I", "quadrupole_coupling_size_MHz": 77.1, "highest_NQR_line_MHz": 23.0}, "I2": {"Vzz_1e21_V_per_m2": 4.71, "asymmetry": 0.03, "Vzz_axis": "along b (along its bonds to In and K)", "isotope": "127I", "quadrupole_coupling_size_MHz": 78.3, "highest_NQR_line_MHz": 23.5}}}, "ground_state": {"method": "r²SCAN+rVV10", "program": "dft", "energy_above_hull_meV_per_atom": 21, "magnetic_order": "none"}, "notes_on_the_results": {"notes": ["By Löwdin's projections, I1's p orbital along the axis of Vzz holds 1.91 electrons, and the two across it 1.83 each on average; I2's p orbital along the axis of Vzz holds 1.84 electrons, and the two across it 1.91 each on average. These counts move charge from anions to cations, so they compare only between sites with like neighbours, and to about 0.03 electron. In our tests an imbalance of under 0.2 electron followed the gradient poorly.", "Where the asymmetry is near 1, Vzz's sign and axis say little."]}, "run_times": {"this_property": ["r²SCAN+rVV10 single point with electric field gradients (8 atoms, 120 k-points): 34 s on 4 vCPUs (Intel Xeon).", "r²SCAN+rVV10 single point (8 atoms, 120 k-points): 45 s on 4 vCPUs (Intel Xeon).", "Together these used 5.3 vCPU-minutes."]}}